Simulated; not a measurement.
{"formula": "C17H17NO4Zn", "space_group": "C2", "property": "effective masses", "method": {"name": "r²SCAN+rVV10 without spin–orbit coupling or phonons, as the bare bands' conductivity masses, averaged over each edge's carriers at 300 K", "program": "The DFT code and BoltzTraP2 26.3.1"}, "notes": ["The layers lie in the bc plane.", "A carrier's mass is the harmonic mean over directions.", "The distance to the next band is the least at one k-point, among the states within 0.1 eV of the edge.", "A density-of-states mass gives the effective density of states at 300 K, and can lie under the conductivity mass where a band isn't parabolic.", "Values are capped at 50 mₑ. A heavier mass is only rough, and the interpolation's noise can make it far too light.", "Coordinates of k are in the reciprocal axes of the conventional cell.", "The remaining notes are on the crystal's structure and ground state.", "The gap in r²SCAN+rVV10 is typically 20 to 30% too narrow, by our tests."], "caution": "Some of these results are doubtful; see the notes after them.", "structure": {"cell": {"a": 32.761, "b": 6.404, "c": 7.316, "beta": 90.54}, "sites": [["N", "4c", 0.1713, -0.0063, 0.1531], ["H", "4c", -0.0089, 0.7253, 0.2815], ["H", "4c", 0.0201, 0.0431, 0.1388], ["H", "4c", 0.0181, 0.3895, 0.7997], ["H", "4c", 0.0361, 0.064, 0.634], ["H", "4c", 0.038, 0.46, 0.4181], ["H", "4c", 0.072, 0.5922, 0.9595], ["H", "4c", 0.0937, 0.0997, 0.1354], ["H", "4c", 0.1065, 0.9314, 0.6452], ["H", "4c", 0.1123, 0.515, 0.4131], ["H", "4c", 0.1435, 0.4611, 0.9633], ["H", "4c", 0.1456, 0.813, 0.9369], ["H", "4c", 0.1568, 0.1338, 0.1605], ["H", "4c", 0.1623, 0.9002, 0.422], ["H", "4c", 0.17, 0.6964, 0.2669], ["H", "4c", 0.1818, 0.0299, 0.695], ["H", "4c", 0.1941, 0.2114, 0.8677], ["H", "4c", 0.2026, 0.5557, 0.514], ["Zn", "4c", 0.2328, 0.0557, 0.2352], ["C", "4c", 0.0239, 0.7485, 0.279], ["C", "4c", 0.0401, 0.927, 0.1997], ["C", "4c", 0.0494, 0.3346, 0.7994], ["C", "4c", 0.0501, 0.6005, 0.3557], ["C", "4c", 0.0593, 0.1509, 0.7083], ["C", "4c", 0.0821, 0.9585, 0.198], ["C", "4c", 0.0796, 0.4479, 0.8897], ["C", "4c", 0.0921, 0.6313, 0.3529], ["C", "4c", 0.0992, 0.0775, 0.7128], ["C", "4c", 0.1085, 0.8112, 0.2742], ["C", "4c", 0.1196, 0.3744, 0.8926], ["C", "4c", 0.1297, 0.187, 0.8067], ["C", "4c", 0.1541, 0.8453, 0.2847], ["C", "4c", 0.1716, 0.0945, 0.8252], ["C", "4c", 0.1718, 0.9145, 0.9654], ["C", "4c", 0.2106, 0.7873, 0.9394], ["C", "4c", 0.2212, 0.4267, 0.4618], ["O", "4c", 0.207, 0.3258, 0.3283], ["O", "4c", 0.2103, 0.6599, 0.8086], ["O", "4c", 0.2409, 0.8207, 0.0415], ["O", "4c", 0.2451, 0.8898, 0.4597]], "relaxed_in": "r²SCAN+rVV10", "starting_structure": "a measured one from the Crystallography Open Database"}, "values": {"electron_mass_mₑ": 3.2, "electron_masses_by_direction_mₑ": {"along c": 2.1, "along b": 2.1, "along a": "over 50"}, "electron_mass_within_layers_mₑ": 2.1, "electron_density_of_states_mass_mₑ": 3.0, "effective_density_of_conduction_states_at_300_K_per_cm3": 1.3e+20, "conduction_bottom_at": "zone-boundary point k = (1, 0, 0)", "distance_to_the_next_conduction_band_eV": 0.12, "hole_mass_mₑ": 4.2, "hole_masses_by_direction_mₑ": {"along b": 2.7, "along c": 2.9, "along a": "over 50"}, "hole_mass_within_layers_mₑ": 2.8, "hole_density_of_states_mass_mₑ": 3.5, "effective_density_of_valence_states_at_300_K_per_cm3": 1.6e+20, "valence_top_at": "Γ", "distance_to_the_next_valence_band_eV": 0.26}, "ground_state": {"method": "r²SCAN+rVV10", "program": "dft", "energy_above_hull_meV_per_atom": 150, "magnetic_order": "none"}, "notes_on_the_results": {"notes": ["Electrons, whose edge lies at the zone-boundary point k = (1, 0, 0): 2.10 mₑ along c, 2.12 along b and 2700 along a, with a harmonic mean of 3.17. Within the layers the mass runs from 2.10 mₑ along c to 2.12 along b, with a harmonic mean of 2.11. Their density-of-states mass, with all bands and valleys, is 2.95 mₑ. At the edge's own wavevector, the next band lies 0.16 eV higher. Among the states within 0.1 eV of the edge, that vertical distance falls to about 0.12 eV.", "The valence band comes within 0.02 eV of its top at the zone-boundary point k = (1, 0, 0) too.", "Holes, whose edge lies at Γ: 2.67 mₑ along b, 2.90 along c and 6200 along a, with a harmonic mean of 4.17. Within the layers the mass runs from 2.67 mₑ along b to 2.90 along c, with a harmonic mean of 2.78. Their band comes within 0.02 eV of that edge at the zone-boundary point k = (1, 0, 0), where the gap counts as direct. Their density-of-states mass, with all bands and valleys, is 3.49 mₑ. At the edge's own wavevector, the next band lies 0.37 eV lower. Among the states within 0.1 eV of the edge, that vertical distance falls to about 0.26 eV.", "HSE06 puts the conduction bottom at Γ, so the electrons' masses may differ from these.", "The remaining notes are on the crystal's structure and ground state.", "Its volume ends 6% smaller than in the measured structure from which it began. The calculation leaves out thermal and zero-point expansion."], "on_the_method": {"known_error": "We have no test on bands as narrow as its electrons' and holes', whose masses depend strongly on the functional, and whose real carriers often hop as small polarons."}}, "run_times": {"this_property": ["r²SCAN+rVV10 single point with band energies, 5 runs (80 atoms, 20 k-points): from 13 s (bands at 1 k-point) to 2.4 min (bands at 320 k-points) on 16 vCPUs (AMD EPYC), summing to 6.8 min.", "BoltzTraP2, band interpolation and Boltzmann transport (80 atoms, 8 bands, 180 irreducible k-points): 4 s on 4 vCPUs (AMD EPYC).", "Together these used 1.8 vCPU-hours."]}}